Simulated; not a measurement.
{"formula": "VSbO4", "space_group": "I4_1md", "property": "orbital make-up of the electronic states", "method": {"name": "r²SCAN, with Löwdin's projections of the states", "program": "our DFT code", "known_error": "In our tests on 61 crystals, our DFT code and VASP agreed within 0.05 eV on a centre and 1 point on a share nine times in ten, but another choice of orbitals often changes a share by 10 to 60% of itself, and typically moves a centre by 0.1 eV, or by 0.3 for an early metal's d and 0.7 for a metal's p."}, "notes": ["Our DFT code projects the states on free atoms' orbitals, made orthogonal by Löwdin's method, and our own script averages over energy, so counts and shares are approximate.", "A shell's centre is the mean energy of the middle 80% of its filled states, over all its element's atoms, and its marks are the means around their 10% and 90% points. Its count includes its share of the bonds, so a formally empty shell has one too.", "What a shell has below the lowest energy that is counted, as in the 2s bands of N, O and F, is left out, so its count can be short.", "Energies are from the valence-band top, and states are counted down to −12 eV, or −17 for Sb 5s. A shell may have gaps between its marks, so its centre is a mean and needn't be a level. Weight in a distant band can pull a mark far out, and the centre too.", "The shares of the highest filled and the lowest empty state are means over any states that are degenerate with them. Those within 0.3 eV can differ, since a flatter band nearby can outweigh that state.", "The rest of the states lies in shells that aren't named, such as most elements' outer s, or in no orbital, as between the atoms. Most metals' empty p shells aren't projected on, so their neighbours' counts and shares take in part of that weight.", "These states are calculated without spin–orbit coupling, which would split Sb 5p.", "The remaining notes are on the crystal's structure and ground state.", "r²SCAN can choose the wrong magnetic order, or give one to a crystal that really has none."], "caution": "The crystal's structure or ground state is in some doubt; see the notes after the results.", "values": {"filled_shells": {"V 3d": {"electrons_per_atom": 3.1, "centre_eV": -2.53, "lower_mark_eV": -6.6, "upper_mark_eV": -0.2}, "Sb 5s": {"electrons_per_atom": 0.7, "centre_eV": -10.46, "lower_mark_eV": -11.8, "upper_mark_eV": -5.7}, "Sb 5p": {"electrons_per_atom": 1.0, "centre_eV": -7.3, "lower_mark_eV": -8.9, "upper_mark_eV": -5.3}, "O 2p": {"electrons_per_atom": 5.0, "centre_eV": -5.07, "lower_mark_eV": -8.1, "upper_mark_eV": -3.2}}, "shares_within_0.3_eV_of_the_valence_band_top_percent": {"V 3d": 81, "O 2p": 15, "Sb 5p": 1, "Sb 5s": 1, "the rest": 1}, "shares_within_0.3_eV_of_the_conduction_band_bottom_percent": {"V 3d": 32, "Sb 5s": 28, "O 2p": 17, "Sb 5p": 4, "the rest": 19}, "shares_of_the_highest_filled_state_percent": {"V 3d": 80, "O 2p": 19, "the rest": 1}, "shares_of_the_lowest_empty_state_percent": {"Sb 5s": 40, "O 2p": 20, "V 3d": 6, "Sb 5p": 5, "the rest": 29}, "other_spins_edge_below_the_valence_band_top_eV": 2.3, "other_spins_edge_above_the_conduction_band_bottom_eV": 0.26, "top_and_bottom_have_opposite_spins": true}, "structure": {"cell": {"a": 6.517, "c": 6.215}, "sites": [["V", "4a", 0, 0, 0], ["Sb", "4a", 0, 0, 0.4862], ["O", "8b", 0, 0.1923, 0.7371], ["O", "8b", 0, 0.1983, 0.2463]], "relaxed_in": "r²SCAN", "starting_structure": "a calculated one from the Materials Project"}, "ground_state": {"method": "r²SCAN", "program": "our DFT code", "energy_above_hull_meV_per_atom": 0, "magnetic_order": "ferromagnetic"}, "notes_on_the_results": {"notes": ["The remaining notes are on the crystal's structure and ground state.", "The gap depends on the magnetic order: on the k-points of the final runs in r²SCAN, an order with opposed spins at +2.3 meV per V has a gap about 0.3 eV wider than the given order's.", "Without a U, the gap in r²SCAN of a compound with moments on an open d shell can be several times too narrow."]}, "run_times": {"this_property": ["Our DFT code, r²SCAN single point with density of states (12 atoms, 7×7×7 k-mesh, 13×13×13 k-mesh for the density of states, spin-polarised): 34 s on 16 vCPUs (AMD EPYC)."]}}